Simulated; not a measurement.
{"formula": "C7H9N", "space_group": "Fdd2", "property": "electric field gradients and quadrupole couplings", "method": {"name": "r²SCAN+rVV10", "program": "dft", "known_error": "In our tests on 74 crystals, 83 quadrupole couplings of various elements lay typically 10% from the measured ones, and within 25% four times in five, though small ones can be far off."}, "notes": ["The gradients are for atoms at rest. Vzz is the tensor's principal value of largest size. A coupling is the size of eQVzz/h, for the isotope's tabulated quadrupole moment Q (Stone, IAEA, INDC(NDS)-0833, 2021). A site's number counts its element's sites in the structure's order.", "Our tests had no ²H, and no ¹⁴N in a molecule. Where water or a CH₃, NH₃ or NH₄ group turns, a measured coupling is an average, and can be far smaller.", "The remaining notes are on the crystal's structure and ground state.", "In a crystal of molecules, the gap in r²SCAN+rVV10 was typically 35 to 45% narrower than by G₀W₀ in our tests."], "values": {"sites": {"C1": {"Vzz_1e21_V_per_m2": 4.16, "asymmetry": 0.09}, "C2": {"Vzz_1e21_V_per_m2": 2.44, "asymmetry": 0.26}, "C3": {"Vzz_1e21_V_per_m2": 3.13, "asymmetry": 0.47}, "C4": {"Vzz_1e21_V_per_m2": 0.63, "asymmetry": 0.53}, "H1": {"Vzz_1e21_V_per_m2": 2.57, "asymmetry": 0.05, "isotope": "2H", "quadrupole_coupling_size_MHz": 0.178, "highest_NQR_line_MHz": 0.135}, "H2": {"Vzz_1e21_V_per_m2": 2.89, "asymmetry": 0.07, "isotope": "2H", "quadrupole_coupling_size_MHz": 0.2, "highest_NQR_line_MHz": 0.154}, "H3": {"Vzz_1e21_V_per_m2": 2.78, "asymmetry": 0.03, "isotope": "2H", "quadrupole_coupling_size_MHz": 0.192, "highest_NQR_line_MHz": 0.146}, "H4": {"Vzz_1e21_V_per_m2": 2.8, "asymmetry": 0.03, "isotope": "2H", "quadrupole_coupling_size_MHz": 0.194, "highest_NQR_line_MHz": 0.147}, "H5": {"Vzz_1e21_V_per_m2": 2.8, "asymmetry": 0.04, "isotope": "2H", "quadrupole_coupling_size_MHz": 0.193, "highest_NQR_line_MHz": 0.147}, "N": {"Vzz_1e21_V_per_m2": -9.23, "asymmetry": 0.19, "Vzz_axis": "along c", "isotope": "14N", "quadrupole_coupling_size_MHz": 4.56, "highest_NQR_line_MHz": 3.64}}}, "structure": {"cell": {"a": 13.557, "b": 14.45, "c": 6.193}, "sites": [["C", "8a", 0, 0, 0], ["C", "16b", 0.0206, 0.0805, 0.886], ["C", "16b", 0.0196, 0.078, 0.6609], ["C", "16b", 0.039, 0.1622, 0.5267], ["H", "8a", 0, 0, 0.1756], ["H", "16b", 0.0376, 0.1445, 0.9695], ["H", "16b", 0.0306, 0.3108, -0.0367], ["H", "16b", 0.0852, 0.1446, 0.3882], ["H", "16b", 0.0754, 0.2166, 0.6191], ["N", "8a", 0, 0, 0.552]], "relaxed_in": "r²SCAN+rVV10", "starting_structure": "a measured one from the Crystallography Open Database"}, "ground_state": {"method": "r²SCAN+rVV10", "program": "dft", "energy_above_hull_meV_per_atom": 123, "magnetic_order": "none"}, "notes_on_the_results": {"notes": ["By Löwdin's projections, N's p orbital along the axis of Vzz holds 1.61 electrons, and the two across it 1.16 each on average. These counts move charge from anions to cations, so they compare only between sites with like neighbours, and to about 0.03 electron. In our tests such counts followed large changes of a gradient, but not always those of about 10%.", "The remaining notes are on the crystal's structure and ground state.", "Its volume ends 6% smaller than in the measured structure from which it began. The calculation leaves out thermal and zero-point expansion."]}, "run_times": {"this_property": ["r²SCAN+rVV10 single point with electric field gradients (34 atoms, 160 k-points): 12 s on 16 vCPUs (AMD EPYC).", "r²SCAN+rVV10 single point (34 atoms, 160 k-points): 22 s on 16 vCPUs (AMD EPYC).", "Together these used 9.1 vCPU-minutes."]}}